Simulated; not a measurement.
{"formula": "Ba(NO2)2·H2O", "space_group": "P6_5", "property": "refractive index and optical absorption", "method": {"name": "r²SCAN by independent particles, moved to HSE06's gap, without excitons, local fields, phonons or spin–orbit coupling", "program": "dft", "known_error": "In our tests on 54 crystals with direct gaps over 1.2 eV, it missed the refractive index measured below the gap by 3% on average, while Abbe numbers were about a quarter too high, and absorption near the edge was often only half the measured."}, "notes": ["Local fields, which are strong in a molecule or a molecular ion, would lower the index most along its bonds, and can halve the birefringence.", "The nitrite ion also absorbs light near 3.5 eV, by an excitation within the ion, which a band gap leaves out (in water at 354 nm: Holliman et al., 2017, Sci. Rep. 7, 11105).", "The remaining notes are on the crystal's structure and ground state.", "The gap in r²SCAN is typically 20 to 30% too narrow, by our tests."], "values": {"refractive_index_at_long_wavelengths": 1.62, "electronic_permittivity": 2.64, "refractive_index_at_589_nm": 1.65, "refractive_index_at_589_nm_by_polarisation": {"across c": 1.69, "along c": 1.55}, "birefringence_at_long_wavelengths": 0.127, "birefringence_at_589_nm": 0.14, "abbe_number": 40, "onset_of_direct_absorption_at_1_per_μm_eV": 4.45, "onset_above_band_gap_eV": 0.08, "onset_of_direct_absorption_at_10_per_μm_eV": 6.29, "direct_absorption_at_589_nm_per_μm": 0, "efficiency_of_an_ideal_solar_cell_0.5_μm_thick_by_direct_absorption_percent": 0.0}, "structure": {"cell": {"a": 7.069, "c": 17.697}, "sites": [["Ba", "6a", 0.147, 0.5682, 0], ["N", "6a", 0.0319, 0.2431, 0.3538], ["N", "6a", 0.1141, 0.5644, 0.1744], ["H", "6a", 0.0275, 0.1705, 0.1194], ["H", "6a", 0.0438, 0.1418, 0.8955], ["O", "6a", 0.0087, 0.6122, 0.2196], ["O", "6a", 0.075, 0.8467, 0.4182], ["O", "6a", 0.1028, 0.4357, 0.3749], ["O", "6a", 0.103, 0.2396, 0.5542], ["O", "6a", 0.2935, 0.5929, 0.1993]], "relaxed_in": "r²SCAN", "starting_structure": "a measured one from the Crystallography Open Database"}, "ground_state": {"method": "r²SCAN", "program": "dft", "energy_above_hull_meV_per_atom": 103, "magnetic_order": "none"}, "notes_on_the_results": {"notes": ["Every transition is moved up by 1.52 eV, which makes the least direct gap 4.37 eV, as in HSE06. That is also its band gap, to within 0.02 eV.", "The transition across r²SCAN's least direct gap, at Γ, is forbidden or nearly so: its Kane energy 2|p|²/m is under 0.01 eV. The first transition at that point whose mean Kane energy is 1 eV or more lies 1.94 eV higher.", "Some polarisation reaches 1 per μm at 4.41 eV, and at 4.49 eV all of them do, a spread of 0.08 eV. By axis, it is first reached at 4.49 eV across c and 4.41 eV along c.", "Up to 11 eV, the mean ε₂, smoothed by 0.1 eV, has peaks of 0.47 at 5.0 eV and 5.5 at 6.9 eV.", "The onsets share the error of HSE06's gap. In our tests on crystals other than halides to which it gave 4 to 6 eV, HSE06 missed 14 measured band gaps by 0.4 eV on average, nearly always too narrow, and 28 edges of absorption by as much, either way."]}, "run_times": {"this_property": ["HSE06 single point with band energies (60 atoms, 32 k-points, bands at 3 k-points): 1.8 min on 32 vCPUs (AMD EPYC).", "r²SCAN single point with independent-particle optics (60 atoms, 32 k-points, 354 bands, k·p interpolation between the k-points): 52 s on 16 vCPUs (AMD EPYC).", "r²SCAN single point with independent-particle optics (60 atoms, 32 k-points, 1 k-point for the optics, 121 empty bands): 53 s on 16 vCPUs (AMD EPYC).", "Together these used 85 vCPU-minutes."]}}